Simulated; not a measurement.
{"formula": "LaRhSbO6", "space_group": "P312", "property": "magnetic ground state among collinear orders", "method": {"name": "r²SCAN", "program": "dft", "known_error": "On insulators without a U in our tests, it told rightly whether a magnet has a net moment or is an antiferromagnet in 124 of 135, missed measured ordered moments by 0.4 μB on average, and gave an order to 9 of 22 that really have none. Its competing phases and elements may have used one too. Put on one zero, their energies agreed within 0.13 meV per atom in nine of ten, but about one magnetic run in fifty ended in another state."}, "notes": ["The moments are spins alone, and a site's is that within a sphere whose radius is about 0.4 of its atom's shortest bond. That holds only a third to three quarters of a 4d or 5d ion's spin.", "The values with spin–orbit coupling rest on a further run, with no atom moved and the spins started along c. All the others leave it out.", "The magnetic orders were compared without spin–orbit coupling, which is strong on Rh, and can change which is lowest."], "caution": "Some of these results are doubtful; see the notes after them.", "values": {"magnetic_order": "ferromagnetic", "kind_of_order_is_decided_in_this_method": false, "net_moment_μB_per_formula_unit": 1.0, "magnetisation_T": 0.094, "site_moments_μB": {"Rh": 0.52, "O": [0.13, 0.02, 0.0]}, "with_spin_orbit": {"sizes_of_spin_moments_μB": {"Rh": 0.51}, "net_spin_moment_μB_per_formula_unit": 0.99}, "without_it_on_the_same_k_points": {"sizes_of_spin_moments_μB": {"Rh": 0.52}, "net_spin_moment_μB_per_formula_unit": 1.0}, "list_of_orders_from_another_structure_or_filling": [{"order": "parallel spins", "energy_meV_per_magnetic_atom": 0}, {"order": "spins opposed in 1/3 of the Rh–Rh pairs at 5.22 Å and none at 5.29 Å", "energy_meV_per_magnetic_atom": 0.1}, {"order": "spins opposed in 1/3 of the Rh–Rh pairs at 5.22 Å and all at 5.29 Å", "energy_meV_per_magnetic_atom": 1.9}, {"order": "spins opposed in all of the Rh–Rh pairs at 5.22 Å and none at 5.29 Å", "energy_meV_per_magnetic_atom": 4.5}]}, "structure": {"cell": {"a": 5.247, "c": 5.215}, "sites": [["La", "1a", 0, 0, 0], ["Rh", "1d", "1/3", "2/3", 0.5], ["Sb", "1f", "2/3", "1/3", 0.5], ["O", "6l", -0.0002, 0.3676, 0.2896]], "relaxed_in": "r²SCAN", "starting_structure": "a calculated one, made by putting other elements into a structure from the Materials Project or the Crystallography Open Database and relaxing it with the learned potential PET-OMat"}, "ground_state": {"method": "r²SCAN", "program": "dft", "energy_above_hull_meV_per_atom": 41}, "notes_on_the_results": {"notes": ["By their coarse meshes of k-points, the list's energies can be several meV off.", "The runs in the list of orders had another structure, spin state or filling of the orbitals than the ground state, so their energies don't measure the coupling of its spins.", "The magnetic order is undecided, since the lowest states are too close to rank with confidence. One of them has opposed spins and no net moment, and the values are for another.", "This is the lowest state found from 14 collinear starts. The list's distances and energies, per Rh, are from rougher runs with fewer k-points, on one structure close to the final one. With the two compared states relaxed and with the full k-points, the best other state lies 0.1 meV per Rh higher. In the rougher runs, an opposed order at +1.9 meV per Rh has a gap in r²SCAN that is 0.15 eV wider than parallel spins'. The list leaves out further states, from +5.2 up.", "Parallel spins gain 76 meV per Rh on leaving the crystal's symmetry, under which the electrons share a degenerate level's orbitals equally. That comes from filling some of those orbitals rather than others, together with the distortion, and mostly from the filling if the atoms hardly move.", "A distortion to a lower symmetry strains the crystal by up to 1.2% and shifts atoms by up to 0.05 Å, which is averaged out in the structure that is given. Before that averaging, Rh has 6 O (2 at 1.94, 2 at 2.02 and 2 at 2.03 Å).", "Without a U, the gap in r²SCAN of a compound with moments on an open d shell can be several times too narrow."]}}